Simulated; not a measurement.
{"formula": "Na2SnIr2S6", "space_group": "C2/m", "property": "orbital make-up of the electronic states", "method": {"name": "r²SCAN, with Löwdin's projections of the states", "program": "our DFT code", "known_error": "In our tests on 61 crystals, our DFT code and VASP agreed within 0.05 eV on a centre and 1 point on a share nine times in ten, but another choice of orbitals often changes a share by 10 to 60% of itself, and typically moves a centre by 0.1 eV, or by 0.3 for an early metal's d and 0.7 for a metal's p."}, "notes": ["Our DFT code projects the states on free atoms' orbitals, made orthogonal by Löwdin's method, and our own script averages over energy, so counts and shares are approximate.", "A shell's centre is the mean energy of the middle 80% of its filled states, over all its element's atoms, and its marks are the means around their 10% and 90% points. Its count includes its share of the bonds, so a formally empty shell has one too.", "Energies are from the valence-band top, and states are counted down to −12 eV, or −17 for Sn 5s, Sn 5p and S 3p. A shell may have gaps between its marks, so its centre is a mean and needn't be a level. Weight in a distant band can pull a mark far out, and the centre too.", "The shares of the highest filled and the lowest empty state are means over any states that are degenerate with them. Those within 0.3 eV can differ, since a flatter band nearby can outweigh that state.", "The rest of the states lies in shells that aren't named, such as most elements' outer s, or in no orbital, as between the atoms. Most metals' empty p shells aren't projected on, so their neighbours' counts and shares take in part of that weight.", "These states are calculated without spin–orbit coupling, which would split Ir 5d and Sn 5p.", "The remaining notes are on the crystal's structure and ground state.", "The gap in r²SCAN is typically 20 to 30% too narrow, by our tests.", "With spin–orbit coupling a gap in r²SCAN is usually too narrow, so it needn't be nearer the real one than the gap without."], "structure": {"cell": {"a": 6.256, "b": 10.991, "c": 6.859, "beta": 107.6}, "sites": [["Na", "4g", 0, 0.1627, 0], ["Sn", "2c", 0, 0, 0.5], ["Ir", "4h", 0, 0.3328, 0.5], ["S", "4i", 0.29, 0, 0.3053], ["S", "8j", 0.24, 0.179, 0.6937]], "relaxed_in": "r²SCAN", "starting_structure": "a calculated one from the Alexandria database"}, "values": {"filled_shells": {"Sn 5s": {"electrons_per_atom": 1.3, "centre_eV": -7.33, "lower_mark_eV": -14.0, "upper_mark_eV": -1.9}, "Sn 5p": {"electrons_per_atom": 1.9, "centre_eV": null, "lower_mark_eV": null, "upper_mark_eV": -1.5}, "Ir 5d": {"electrons_per_atom": 7.6, "centre_eV": -2.39, "lower_mark_eV": -5.2, "upper_mark_eV": -0.4}, "S 3p": {"electrons_per_atom": 4.6, "centre_eV": -3.25, "lower_mark_eV": -5.7, "upper_mark_eV": -0.8}}, "shares_within_0.3_eV_of_the_valence_band_top_percent": {"Ir 5d": 52, "S 3p": 42, "Sn 5p": 3, "the rest": 4}, "shares_within_0.3_eV_of_the_conduction_band_bottom_percent": {"S 3p": 42, "Ir 5d": 27, "Sn 5s": 14, "Sn 5p": 1, "the rest": 16}, "shares_of_the_highest_filled_state_percent": {"Ir 5d": 53, "S 3p": 39, "Sn 5p": 4, "the rest": 3}, "shares_of_the_lowest_empty_state_percent": {"S 3p": 44, "Sn 5s": 23, "Ir 5d": 14, "Sn 5p": 2, "the rest": 17}}, "ground_state": {"method": "r²SCAN", "program": "our DFT code", "energy_above_hull_meV_per_atom": 0, "magnetic_order": "none"}, "notes_on_the_results": {"notes": ["Part of Sn 5p lies far down, among the s bands, which pull its lower mark down to −13.5 eV, and can pull its centre too, which comes out at −6.66 eV, so neither is given as a value."]}, "run_times": {"this_property": ["Our DFT code, r²SCAN single point with density of states (11 atoms, 100 k-points, 1,089-point k-mesh for the density of states): 19 s on 16 vCPUs (AMD EPYC)."]}}